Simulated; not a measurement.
{"film": "amorphous In–Ga–Zn oxide (In:Ga:Zn = 2:1:1)", "defect": "none", "method": "Plane-wave PAW DFT in VASP 6.6.1, with the potentials In_d, Ga_d_GW, Zn, O and H, at 450 eV, in a periodic amorphous cell of about 72 metal atoms, made self-consistent at the one k-point (¼, ¼, ¼). Each run begins with a rough one in PBEsol, which in a charged cell gives a BRMIX warning, as it starts from neutral atoms. Every run is a single point at a structure that r²SCAN relaxed in our DFT code, in a cell that a learned potential had quenched. r²SCAN and LAK are meta-GGAs, and HSE06 is a screened hybrid. A shift is a core electron's binding energy, as XPS sees it, less its element's mean in the perfect cell. An initial-state shift has no hole, and is that of the depth of r²SCAN's 1s level, for the metals too. A shift with the hole comes from the cost in total energy of taking an electron from one atom's O 1s, In 3d, Ga 2p or Zn 2p shell and out of the cell, while the valence electrons relax, without spin, and the atoms and the other core electrons are held. That cost less the 1s level's depth is set against its mean over eight O, or two atoms of that metal, drawn at random from the perfect cell, and the difference is added to the initial-state shift. So a cell's drawn atoms of one element have the same mean shift in every method, and the methods' agreement on the metals is partly by construction. The crystals were relaxed in r²SCAN in VASP, and then run likewise. In, Ga and Zn count as bonded to O within 2.65, 2.35 and 2.5 Å, and to H within 2.45, 2.2 and 2.25, and H to O within 1.3.", "film's_making": "The film is modelled by 8 cubic, periodic and stoichiometric cells of 171 atoms, with no surface and no hydrogen of their own. A learned potential cooled each from a melt, at 10 K/ps from 1,900 to 700 K, at no pressure. r²SCAN relaxed the cells to zero pressure, though a cube keeps a shear stress of about 1 GPa, and aged them: it put a vacancy (neutral, and +2) or a proton at each O, or a hydride beside each metal atom, relaxed, undid that and relaxed again, and kept any form that was over 0.04 eV lower with no O–O or metal–metal bond. A wider search can still find lower ones. A sputtered or ALD film isn't made so, and its structure may differ.", "known_errors": "An initial-state shift can have the wrong sign beside a defect: in our first 450 or so defects, r²SCAN's hole added 0.4 to 1.0 eV at a hydroxyl, and took 0.3 to 1.0 eV from a metal with trapped electrons, 0.2 ± 0.1 from a hydride's metal and 0.1 ± 0.2 from an O beside a vacancy. Beside a charged defect that was alone, with no free carriers, the shifts would be roughly 0.2 eV higher for each positive charge and lower for each negative one, which can be 100% of them, and that isn't added. The few drawn atoms leave the zero of the shifts with a hole unsure by about 0.04 eV, or 8% of a shift of 0.5 eV. In five defects' cells, a cutoff of 600 eV or four k-points moved r²SCAN's shifts by at most 0.01 eV, or 2% of their mean size. Between gases, such shifts were within about 5% of those of PySCF with all electrons, though each metal had only two or three gases. No larger cell was tried, and no second code has repeated a film.", "lab_check": "Against hydroxyls' measured O 1s shifts in eight crystalline hydroxides and oxyhydroxides, r²SCAN's were 14% (0.16 eV) off on average, mostly too small, which passes our bar of 25%. LAK's and HSE06's were 12% off. In amorphous InGaZnO₄, ZnGa₂O₄ and ZnAl₂O₄, seven separations of O 1s from a metal's line, less the same in that metal's own oxide, were 92% (0.23 eV) off in r²SCAN, which misses that bar, though the sources themselves scatter by 0.1 to 0.3 eV. The shifts of metal–metal bonds in GaSe and InSe had the right sign and were 33% too small, but are too few for a test. No shift at a vacancy or a hydride was checked.", "series": "XPS shifts: perfect cells of amorphous In–Ga–Zn oxide (In:Ga:Zn = 2:1:1)", "cell": {"name": "cell 5", "atoms": "In36 Ga18 Zn18 O99", "side_Å": 13.19, "film's_density_g/cm³": 6.1}, "atoms": [{"line": "In 3d of atom 3", "neighbours": "O at 2.09, 2.14, 2.17, 2.23, 2.26 and 2.33 Å; nearest metal In at 3.23 Å", "initial-state_shift_in_r²SCAN_eV": 0.13, "shift_with_the_hole_eV": {"r²SCAN": 0.1, "LAK": 0.11, "HSE06": 0.1}}, {"line": "In 3d of atom 12", "neighbours": "O at 2.07, 2.08, 2.12, 2.21, 2.29 and 2.41 Å; nearest metal In at 3.18 Å", "initial-state_shift_in_r²SCAN_eV": -0.24, "shift_with_the_hole_eV": {"r²SCAN": -0.21, "LAK": -0.23, "HSE06": -0.22}}, {"line": "Ga 2p of atom 42", "neighbours": "O at 1.79, 1.83, 1.85 and 1.89 Å; nearest metal Zn at 3.06 Å", "initial-state_shift_in_r²SCAN_eV": -0.3, "shift_with_the_hole_eV": {"r²SCAN": -0.25, "LAK": -0.28, "HSE06": -0.25}}, {"line": "Ga 2p of atom 44", "neighbours": "O at 1.88, 1.89, 1.91, 1.96 and 2.19 Å; nearest metal Zn at 2.94 Å", "initial-state_shift_in_r²SCAN_eV": -0.17, "shift_with_the_hole_eV": {"r²SCAN": -0.22, "LAK": -0.19, "HSE06": -0.22}}, {"line": "Zn 2p of atom 60", "neighbours": "O at 1.89, 1.95, 1.97 and 2.02 Å; nearest metal In at 2.99 Å", "initial-state_shift_in_r²SCAN_eV": 0.19, "shift_with_the_hole_eV": {"r²SCAN": 0.15, "LAK": 0.15, "HSE06": 0.15}}, {"line": "Zn 2p of atom 63", "neighbours": "O at 1.87, 1.93, 2.07 and 2.10 Å; nearest metal In at 3.02 Å", "initial-state_shift_in_r²SCAN_eV": 0.01, "shift_with_the_hole_eV": {"r²SCAN": 0.05, "LAK": 0.05, "HSE06": 0.05}}, {"line": "O 1s of atom 78", "neighbours_(and_how_many_O_each_metal_has)": "Ga at 1.83 Å (4 O), In at 2.19 Å (5 O), In at 2.21 Å (6 O), In at 2.58 Å (6 O)", "initial-state_shift_in_r²SCAN_eV": -0.07, "shift_with_the_hole_eV": {"r²SCAN": -0.03, "LAK": -0.02, "HSE06": -0.05}}, {"line": "O 1s of atom 92", "neighbours_(and_how_many_O_each_metal_has)": "Ga at 1.90 Å (4 O), In at 2.12 Å (5 O), In at 2.29 Å (6 O), In at 2.32 Å (5 O)", "initial-state_shift_in_r²SCAN_eV": 0.43, "shift_with_the_hole_eV": {"r²SCAN": 0.35, "LAK": 0.36, "HSE06": 0.37}}, {"line": "O 1s of atom 102", "neighbours_(and_how_many_O_each_metal_has)": "Ga at 1.88 Å (4 O), Zn at 1.96 Å (4 O), In at 2.09 Å (4 O)", "initial-state_shift_in_r²SCAN_eV": 0.28, "shift_with_the_hole_eV": {"r²SCAN": 0.32, "LAK": 0.34, "HSE06": 0.33}}, {"line": "O 1s of atom 135", "neighbours_(and_how_many_O_each_metal_has)": "Ga at 1.85 Å (4 O), Zn at 1.99 Å (4 O), In at 2.12 Å (6 O), In at 2.33 Å (5 O)", "initial-state_shift_in_r²SCAN_eV": 0.2, "shift_with_the_hole_eV": {"r²SCAN": 0.31, "LAK": 0.27, "HSE06": 0.29}}, {"line": "O 1s of atom 136", "neighbours_(and_how_many_O_each_metal_has)": "Ga at 1.92 Å (4 O), In at 2.11 Å (5 O), In at 2.17 Å (5 O), In at 2.27 Å (6 O)", "initial-state_shift_in_r²SCAN_eV": 0.62, "shift_with_the_hole_eV": {"r²SCAN": 0.54, "LAK": 0.52, "HSE06": 0.58}}, {"line": "O 1s of atom 147", "neighbours_(and_how_many_O_each_metal_has)": "Ga at 1.82 Å (4 O), In at 2.10 Å (5 O), In at 2.17 Å (6 O)", "initial-state_shift_in_r²SCAN_eV": -0.01, "shift_with_the_hole_eV": {"r²SCAN": 0.09, "LAK": 0.09, "HSE06": 0.09}}, {"line": "O 1s of atom 163", "neighbours_(and_how_many_O_each_metal_has)": "Zn at 2.07 Å (4 O), In at 2.15 Å (5 O), In at 2.26 Å (5 O), In at 2.35 Å (6 O)", "initial-state_shift_in_r²SCAN_eV": 0.21, "shift_with_the_hole_eV": {"r²SCAN": -0.08, "LAK": -0.07, "HSE06": -0.09}}, {"line": "O 1s of atom 169", "neighbours_(and_how_many_O_each_metal_has)": "Ga at 1.82 Å (4 O), In at 2.07 Å (5 O), In at 2.17 Å (5 O)", "initial-state_shift_in_r²SCAN_eV": -0.07, "shift_with_the_hole_eV": {"r²SCAN": 0.08, "LAK": 0.1, "HSE06": 0.07}}], "initial-state_shifts_of_all_its_atoms_in_r²SCAN_eV": {"In": {"atoms": 36, "standard_deviation": 0.29, "least": -0.64, "most": 0.73, "mean_by_neighbours,_where_three_or_more_have_them": {"the 4 with 4 O": 0.26, "the 17 with 5 O": 0.03, "the 15 with 6 O": -0.1}}, "Ga": {"atoms": 18, "standard_deviation": 0.22, "least": -0.64, "most": 0.25, "mean_by_neighbours,_where_three_or_more_have_them": {"the 17 with 4 O": 0.01}}, "Zn": {"atoms": 18, "standard_deviation": 0.26, "least": -0.61, "most": 0.53, "mean_by_neighbours,_where_three_or_more_have_them": {"the 16 with 4 O": 0.02}}, "O": {"atoms": 99, "standard_deviation": 0.36, "least": -0.84, "most": 0.77, "mean_by_neighbours,_where_three_or_more_have_them": {"the 16 with In2Ga": -0.11, "the 7 with In2GaZn": 0.11, "the 4 with In2Zn": -0.31, "the 11 with In2Zn2": 0.2, "the 7 with In3": -0.46, "the 6 with In3Ga": 0.3, "the 5 with In3Zn": 0.27, "the 6 with In4": 0.15, "the 11 with InGa2": 0.3, "the 15 with InGaZn": -0.14, "the 6 with InGaZn2": 0.09}}}, "mean_binding_energy_of_O_1s_less_a_metal_line's,_less_the_same_in_its_crystalline_oxide_eV": {"In 3d, against In₂O₃": {"r²SCAN": 0.04, "LAK": 0.05, "HSE06": 0.04}, "Ga 2p, against β-Ga₂O₃": {"r²SCAN": -0.28, "LAK": -0.24, "HSE06": -0.25}, "Zn 2p, against ZnO": {"r²SCAN": -0.26, "LAK": -0.21, "HSE06": -0.21}}, "mean_seconds_for_one_hole_on_16_vCPUs,_with_the_last_two_starting_from_r²SCAN's_orbitals": {"the start in PBEsol": 298, "r²SCAN": 475, "LAK": 665, "HSE06": 2885}, "run_times": ["r²SCAN ground state, with core levels and field gradients, in VASP (171 atoms): 950 s on 16 vCPUs (AMD EPYC).", "single points with a core hole in r²SCAN, then LAK, then HSE06, in VASP, 14 runs (171 atoms): 3,259 to 6,063 s each on 16 vCPUs (AMD EPYC, Intel Xeon).", "LAK ground state, with core levels and field gradients, in VASP (171 atoms): 784 s on 16 vCPUs (Intel Xeon).", "HSE06 ground state, with core levels and field gradients, in VASP (171 atoms): 3,440 s on 16 vCPUs (AMD EPYC)."]}